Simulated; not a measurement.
{"formula": "Al2AmTe4", "space_group": "P4/nbm", "property": "refractive index and optical absorption", "method": {"name": "r²SCAN+rVV10 by independent particles, moved to HSE06's gap, without excitons, local fields, phonons or spin–orbit coupling", "program": "dft", "known_error": "In our test on PbTe, whose gap spin–orbit coupling nearly closes, this method falsely made it a solar cell of 28% efficiency."}, "notes": ["Spin–orbit coupling, which is left out, may change the gap and this spectrum.", "The onsets share the error of HSE06's gap. We have no test on such magnets, and in our tests on four magnetic dioxides of actinides HSE06 missed the measured gap by 0.3 eV on average.", "The remaining notes are on the crystal's structure and ground state.", "Nearly all the compounds of Am from which the hull is built are copies of like elements' compounds, so a missing competing phase is likelier than usual.", "A partly filled 5f shell has several states in r²SCAN, and a calculation can end in one that is up to 0.1 eV per atom above the lowest, with another gap and another ranking of the magnetic orders. In our tests against measurement, r²SCAN bound trivalent americium too weakly, by about 0.8 eV for each Am atom, and tetravalent by 0.4. So it can make americium divalent where it really isn't.", "The ground state's moments on americium are the spins alone, without the orbital moments that spin–orbit coupling brings. In trivalent americium, the usual kind, the orbital moment cancels the spin, so americium may really have no moment.", "With spin–orbit coupling a gap in r²SCAN+rVV10 is usually too narrow, so it needn't be nearer the real one than the gap without.", "r²SCAN+rVV10 can choose the wrong magnetic order, or give one to a crystal that really has none."], "caution": "Some of these results are doubtful; see the notes after them.", "values": {"refractive_index_at_long_wavelengths": 2.72, "electronic_permittivity": 7.37, "refractive_index_at_589_nm": 3.09, "refractive_index_at_589_nm_by_polarisation": {"across c": 3.03, "along c": 3.2}, "birefringence_at_long_wavelengths": 0.154, "birefringence_at_589_nm": 0.164, "abbe_number": null, "onset_of_direct_absorption_at_1_per_μm_eV": 1.64, "onset_above_band_gap_eV": 0.54, "onset_of_direct_absorption_at_10_per_μm_eV": 3.73, "direct_absorption_at_589_nm_per_μm": 6.8, "efficiency_of_an_ideal_solar_cell_0.5_μm_thick_by_direct_absorption_percent": 19.1}, "structure": {"origin_choice": 2, "cell": {"a": 8.125, "c": 6.72}, "sites": [["Al", "2c", 0.75, 0.25, 0], ["Al", "2d", 0.75, 0.25, 0.5], ["Am", "2a", 0.25, 0.25, 0], ["Te", "8m", 0.0735, 0.9265, 0.2486]], "relaxed_in": "r²SCAN+rVV10", "starting_structure": "a guess, made by putting other elements into another crystal's structure, with its cell estimated from like compounds, by learned potentials and a fit to DFT's volumes"}, "ground_state": {"method": "r²SCAN+rVV10", "program": "dft", "energy_above_hull_meV_per_atom": 0, "magnetic_order": "ferromagnetic", "kind_of_order_is_decided_in_this_method": false}, "notes_on_the_results": {"notes": ["Spin–orbit coupling takes much of r²SCAN+rVV10's gap, so this spectrum, which lacks it, may be far from the real one.", "Every transition is moved up by 0.99 eV, which makes the least direct gap 1.32 eV, as in HSE06. The band gap in HSE06 is 1.10 eV, and without phonons nothing is absorbed between the two.", "The transition across r²SCAN+rVV10's least direct gap, at Γ, is weak: its Kane energy 2|p|²/m is 0.13 eV, as a mean over polarisations (0.00 across c and 0.39 along c). That is summed over the 2 transitions within about 0.03 eV of the lowest. The first transition at that point whose mean Kane energy is 1 eV or more lies 2.56 eV higher.", "Direct absorption that is under 1 per μm, but can still matter in a thick piece, begins at the least direct gap of 1.32 eV.", "Some polarisation reaches 1 per μm at 1.59 eV, and at 1.70 eV all of them do, a spread of 0.11 eV. By axis, it is first reached at 1.70 eV across c and 1.59 eV along c.", "Up to 8 eV, the mean ε₂, smoothed by 0.1 eV, has peaks of 1.9 at 2.2 eV and 15 at 5.5 eV.", "Light of 589 nm lies above the direct gap, so the index there is the real part of a complex one, which we haven't tested and which can change fast with the wavelength. The mean index doesn't rise from 656 nm to 486, where it is 2.98 and 2.87, so it has no Abbe number.", "Sunlight (AM1.5G) offers 44.2 mA/cm² above the band gap of 1.10 eV, of which a film 500 nm thick on a mirror, with no reflection at its front, absorbs 26.0 by direct transitions. With only the radiative loss of a perfect absorber with that gap, a film's efficiency would be 19.1%. That is as uncertain as the absorption near the edge.", "The shift exceeds the gap that it corrects, so the strength of the absorption near the edge is uncertain. Where that absorption is strong, the index is uncertain too, even at long wavelengths. In a magnet one shift for all transitions is crude, and those within an ion's own shell, which colour many such crystals, are missing. With Am, spin–orbit coupling could lower the edge by anything from almost nothing to about 1.2 eV, and no value from this spectrum is corrected for that. If p, d or f levels of Am and Te form a band edge, spin–orbit coupling mixes them, which can brighten a weak or forbidden transition, though not one that parity forbids, and can shrink the spread between polarisations. r²SCAN+rVV10 misplaces the f levels of Am, so the transitions from or to them are unreliable.", "The remaining notes are on the crystal's structure and ground state.", "The magnetic order is undecided, since the lowest states are too close to rank with confidence.", "The gap depends on the order: in r²SCAN+rVV10 and on the same k-points, another state, with opposed spins and no net moment, has a gap that is 0.16 eV wider.", "In r²SCAN+rVV10, a gap as narrow as this crystal's is often half the real one, or less."]}, "run_times": {"this_property": ["HSE06 single point with band energies (14 atoms, 3×3×3 k-mesh, bands at 5 k-points, spin-polarised): 2.8 min on 16 vCPUs (AMD EPYC).", "PBEsol+U single point (14 atoms, 8 k-points, spin-polarised): 17 s on 4 vCPUs (Intel Xeon).", "HSE06 single point (14 atoms, 3×3×3 k-mesh, spin-polarised): 2.1 min on 16 vCPUs (Intel Xeon).", "r²SCAN+rVV10 single point with independent-particle optics, 2 runs (14 atoms, 128 k-points, spin-polarised): 1.8 min (1 k-point for the optics, 43 empty bands) and 19 min (101 empty bands, k·p interpolation between the k-points) on 16 vCPUs (Intel Xeon).", "Together these used 6.9 vCPU-hours."]}}